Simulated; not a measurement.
{"formula": "NiFeGaO4", "space_group": "P4_122", "property": "band gap", "method": {"name": "HSE06, without phonons or spin–orbit coupling", "program": "dft", "known_error": "In our tests on 44 magnetic insulators of 3d metals, HSE06 missed the measured gap, mostly an edge of absorption, by 0.7 eV on average, and was usually too wide."}, "notes": ["Whether the gap is direct is judged in the zone of the magnetic cell, which is twice as large as the crystal's primitive cell and folds its bands.", "Excitations within a partly filled d shell can absorb light far below this gap.", "The remaining notes are on the crystal's structure and ground state.", "r²SCAN+U can choose the wrong magnetic order, or give one to a crystal that really has none."], "values": {"band_gap_eV": 3.14, "gap_type": "direct", "least_direct_gap_eV": 3.14, "sizes_of_the_largest_moments_within_atomic_spheres_μB": {"Fe": 4.04, "Ni": 1.71, "O": 0.2}}, "structure": {"cell": {"a": 5.891, "c": 8.324}, "sites": [["Ni", "4a", 0, 0.2459, 0], ["Fe", "4b", 0.5, 0.2397, 0], ["Ga", "4c", 0.2518, 0.2518, 0.375], ["O", "8d", 0.0078, 0.2546, 0.7519], ["O", "8d", 0.2558, 0.4896, 0.993]], "relaxed_in": "r²SCAN+U (U = 2.4 eV on Ni and 2.5 eV on Fe)", "starting_structure": "a guess, made by putting other elements into another crystal's structure, and relaxing or resizing it with learned potentials"}, "ground_state": {"method": "r²SCAN+U", "program": "dft", "energy_above_hull_meV_per_atom": 16, "band_gap_eV": 2.13, "magnetic_order": "antiferromagnetic"}, "run_times": {"this_property": ["HSE06 single point with band energies (56 atoms, 8 k-points, bands at 4 k-points, spin-polarised): 1.9 min on 32 vCPUs (AMD EPYC)."]}}